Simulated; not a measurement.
{"series": "SiBr* → Br* + Si*, on the clean faces of conductors", "what_changes": "the face", "about": "These values are gathered from the members' own records, and the series may have further members that aren't given here. A pair of members is compared in the methods that have both. The methods disagree on it if two put it in opposite orders, each by more than any stated margin, and it's otherwise too close to tell if one is within that margin. Signs are counted likewise. A percentage is null where the mean size is within the margin. Agreement between methods doesn't show that they're right.", "quantities": [{"quantity": "the reaction's energy, in eV", "methods_and_checks": ["Plane-wave PAW DFT. rev-vdW-DF2 made the structures and vibrations, from starts that learned potentials proposed, and r²SCAN+rVV10, optB88-vdW and RPBE are single points on those structures. optB88-vdW is close kin to rev-vdW-DF2, so their agreement shows little, and RPBE has no dispersion, so it binds large fragments too weakly. A star marks what is adsorbed. Each fragment is alone in its cell on a clean face, where a film that grows is crowded and rough. Energies are electronic, with no zero-point energy unless they say so. Against 9 binding energies of H, O and small molecules on Ru, Rh and Ir, derived from measurements, the mean absolute error was 0.33 eV (29% of the mean size) in rev-vdW-DF2, 0.49 (43%) in r²SCAN+rVV10, 0.33 (29%) in optB88-vdW and 0.29 (25%) in RPBE. In rev-vdW-DF2, all of them were too strong. RPBE's error is mostly that of NH₃ and two alkanes, which it binds too weakly or not at all. In rev-vdW-DF2, 7 differences between them of over 0.2 eV (0.61 on average) were 25% off, and 100% had the right sign. So rev-vdW-DF2 missed our pass mark (0.2 eV and 25%, with differences under 50% off and 85% right in sign). Trends between faces are barely tested. No measured case had a halogen, a precursor or a large ligand, or was on Mo or a compound."], "members": [{"member": "C49-TiSi₂(021)", "rev-vdW-DF2": -0.23, "r²SCAN+rVV10": -0.28, "optB88-vdW": -0.28, "RPBE": 0.01}, {"member": "C54-TiSi₂(111)", "note": "Si* moves an atom of the slab by 0.77 Å, so it doesn't simply lie on the face as that was cut.", "rev-vdW-DF2": -0.06, "r²SCAN+rVV10": -0.11, "optB88-vdW": -0.11, "RPBE": -0.06}, {"member": "C54-TiSi₂(131)", "rev-vdW-DF2": -1.38, "r²SCAN+rVV10": -1.57, "optB88-vdW": -1.38, "RPBE": -1.48}, {"member": "HfSi(210)", "rev-vdW-DF2": -0.42, "r²SCAN+rVV10": -0.54, "optB88-vdW": -0.4, "RPBE": -0.5}, {"member": "Mo(110)", "rev-vdW-DF2": -1.03, "r²SCAN+rVV10": -1.09, "optB88-vdW": -1.01, "RPBE": -0.66}, {"member": "Mo(321)", "rev-vdW-DF2": -2.18, "r²SCAN+rVV10": -2.37, "optB88-vdW": -2.13, "RPBE": -1.94}, {"member": "Mo₃Si(110)", "rev-vdW-DF2": -0.27, "r²SCAN+rVV10": -0.21, "optB88-vdW": -0.2, "RPBE": 0.01}, {"member": "Mo₅Si₃(110)", "rev-vdW-DF2": -0.26, "r²SCAN+rVV10": -0.26, "optB88-vdW": -0.2, "RPBE": -0.1}, {"member": "NbSi₂(10-12)", "rev-vdW-DF2": -0.17, "r²SCAN+rVV10": -0.18, "optB88-vdW": -0.22, "RPBE": -0.07}, {"member": "TaSi₂(10-12)", "rev-vdW-DF2": -0.17, "r²SCAN+rVV10": -0.19, "optB88-vdW": -0.22, "RPBE": -0.07}, {"member": "TiSi(210)", "rev-vdW-DF2": -0.24, "r²SCAN+rVV10": -0.33, "optB88-vdW": -0.24, "RPBE": -0.3}, {"member": "W(110)", "rev-vdW-DF2": -0.87, "r²SCAN+rVV10": -0.96, "optB88-vdW": -0.82, "RPBE": -0.51}, {"member": "ZrSi₂(021)", "rev-vdW-DF2": -0.46, "r²SCAN+rVV10": -0.5, "optB88-vdW": -0.5, "RPBE": -0.21}, {"member": "hexagonal MoSi₂(10-11)", "note": "Br* moves an atom of the slab by 0.8 Å, so it doesn't simply lie on the face as that was cut.", "rev-vdW-DF2": -0.26, "r²SCAN+rVV10": -0.39, "optB88-vdW": -0.27, "RPBE": -0.06}, {"member": "tetragonal MoSi₂(110)", "rev-vdW-DF2": -0.43, "r²SCAN+rVV10": -0.5, "optB88-vdW": -0.46, "RPBE": -0.43}, {"member": "tetragonal MoSi₂(112)", "note": "SiBr* moves distant atoms of the slab by up to 0.43 Å, so its energy may include a change of the face itself.", "rev-vdW-DF2": -0.58, "r²SCAN+rVV10": -0.55, "optB88-vdW": -0.6, "RPBE": -0.61}, {"member": "tetragonal WSi₂(112)", "rev-vdW-DF2": -0.56, "r²SCAN+rVV10": -0.54, "optB88-vdW": -0.5, "RPBE": -0.58}], "agreement": {"margin": 0.05, "all methods but RPBE": {"on_each_member's_sign": {"agree": 17, "disagree": 0}, "on_each_pair's_order": {"agree": 107, "disagree": 0, "too_close_to_tell": 29}}, "all methods": {"on_each_member's_sign": {"agree": 15, "disagree": 0, "too_close_to_tell": 2}, "on_each_pair's_order": {"agree": 94, "disagree": 13, "too_close_to_tell": 29}}, "r²SCAN+rVV10 against rev-vdW-DF2": {"on_each_member's_sign": {"agree": 17, "disagree": 0}, "on_each_pair's_order": {"agree": 113, "disagree": 0, "too_close_to_tell": 23}, "mean_difference": -0.0588, "mean_absolute_difference_as_percent_of_the_mean_size": 12.7, "mean_absolute_difference_in_changes_between_members_as_percent_of_their_mean_size": 15.4}, "optB88-vdW against rev-vdW-DF2": {"on_each_member's_sign": {"agree": 17, "disagree": 0}, "on_each_pair's_order": {"agree": 111, "disagree": 0, "too_close_to_tell": 25}, "mean_difference": 0.00176, "mean_absolute_difference_as_percent_of_the_mean_size": 6.6, "mean_absolute_difference_in_changes_between_members_as_percent_of_their_mean_size": 9.5}, "RPBE against rev-vdW-DF2": {"on_each_member's_sign": {"agree": 15, "disagree": 0, "too_close_to_tell": 2}, "on_each_pair's_order": {"agree": 102, "disagree": 9, "too_close_to_tell": 25}, "mean_difference": 0.118, "mean_absolute_difference_as_percent_of_the_mean_size": 27.1, "mean_absolute_difference_in_changes_between_members_as_percent_of_their_mean_size": 34.1}}}, {"quantity": "the barrier, as the rise from the reactants to the highest of them, the top and the products, in eV", "methods_and_checks": ["Plane-wave PAW DFT. rev-vdW-DF2 made the structures and vibrations, from starts that learned potentials proposed, and r²SCAN+rVV10, optB88-vdW and RPBE are single points on those structures. optB88-vdW is close kin to rev-vdW-DF2, so their agreement shows little, and RPBE has no dispersion, so it binds large fragments too weakly. A star marks what is adsorbed. Each fragment is alone in its cell on a clean face, where a film that grows is crowded and rough. Energies are electronic, with no zero-point energy unless they say so. Against 15 barriers of small molecules on Ru, Rh, Ir and NiAl, derived from measurements (three are those of functionals that match molecular beams, one of them RPBE), the mean absolute error was 0.41 eV (46% of the mean size) in rev-vdW-DF2, 0.50 (55%) in r²SCAN+rVV10, 0.35 (39%) in optB88-vdW and 0.16 (18%) in RPBE. On average rev-vdW-DF2 put the 7 from the gas 0.56 eV (77%) too low, the 5 splittings on the surface 0.29 eV (31%) too low and the 3 recombinations 0.28 eV (22%) too high. In rev-vdW-DF2, 29 differences between them of over 0.2 eV (0.87 on average) were 58% off, and 86% had the right sign. So rev-vdW-DF2 missed our pass mark (0.2 eV and 25%, with differences under 50% off and 85% right in sign). RPBE met it. Trends between faces are barely tested. No measured case had a halogen, a precursor or a large ligand, or was on Mo or a silicide."], "members": [{"member": "C49-TiSi₂(021)", "rev-vdW-DF2": 0.55, "r²SCAN+rVV10": 0.64, "optB88-vdW": 0.58, "RPBE": 0.61}, {"member": "C54-TiSi₂(111)", "note": "Si* moves an atom of the slab by 0.77 Å, so it doesn't simply lie on the face as that was cut.", "rev-vdW-DF2": 0.27, "r²SCAN+rVV10": 0.36, "optB88-vdW": 0.22, "RPBE": 0.33}, {"member": "C54-TiSi₂(131)", "r²SCAN+rVV10": 0.18, "optB88-vdW": 0.13}, {"member": "HfSi(210)", "rev-vdW-DF2": 0.1, "r²SCAN+rVV10": 0.12, "optB88-vdW": 0.12}, {"member": "Mo(110)", "note": "The saddle's mode hardly changes the reacting Si–Br distance, so it's mainly another motion, such as a turn, a slide or an approach to the slab.", "rev-vdW-DF2": 0.25, "r²SCAN+rVV10": 0.28, "optB88-vdW": 0.25, "RPBE": 0.38}, {"member": "Mo(321)", "note": "The saddle's mode hardly changes the reacting Si–Br distance, so it's mainly another motion, such as a turn, a slide or an approach to the slab.", "rev-vdW-DF2": 0.2, "r²SCAN+rVV10": 0.21, "optB88-vdW": 0.2, "RPBE": 0.35}, {"member": "Mo₃Si(110)", "note": "The saddle's mode hardly changes the reacting Si–Br distance, so it's mainly another motion, such as a turn, a slide or an approach to the slab.", "rev-vdW-DF2": 0.19, "r²SCAN+rVV10": 0.3, "optB88-vdW": 0.22, "RPBE": 0.42}, {"member": "Mo₅Si₃(110)", "rev-vdW-DF2": 0.75, "r²SCAN+rVV10": 0.92, "optB88-vdW": 0.75, "RPBE": 1.0}, {"member": "NbSi₂(10-12)", "note": "On the lowest proposed path DFT found no saddle, and its start relaxed straight to the products. ", "rev-vdW-DF2": 0.52, "r²SCAN+rVV10": 0.72, "optB88-vdW": 0.55, "RPBE": 0.74}, {"member": "TaSi₂(10-12)", "note": "On a rigid slab the saddle has no imaginary mode, so its lowest one is left out of the rates. ", "rev-vdW-DF2": 0.51, "r²SCAN+rVV10": 0.74, "optB88-vdW": 0.54, "RPBE": 0.76}, {"member": "TiSi(210)", "rev-vdW-DF2": 0.06, "r²SCAN+rVV10": 0.09, "optB88-vdW": 0.08, "RPBE": 0.11}, {"member": "W(110)", "note": "The saddle's mode hardly changes the reacting Si–Br distance, so it's mainly another motion, such as a turn, a slide or an approach to the slab.", "rev-vdW-DF2": 0.28, "r²SCAN+rVV10": 0.32, "optB88-vdW": 0.29, "RPBE": 0.41}, {"member": "ZrSi₂(021)", "rev-vdW-DF2": 0.48, "r²SCAN+rVV10": 0.64, "optB88-vdW": 0.44, "RPBE": 0.77}, {"member": "hexagonal MoSi₂(10-11)", "note": "Br* moves an atom of the slab by 0.8 Å, so it doesn't simply lie on the face as that was cut.", "rev-vdW-DF2": 0.52, "r²SCAN+rVV10": 0.66, "optB88-vdW": 0.54, "RPBE": 0.63}, {"member": "tetragonal MoSi₂(110)", "rev-vdW-DF2": 0.04, "r²SCAN+rVV10": 0.08, "optB88-vdW": 0.02, "RPBE": 0.06}, {"member": "tetragonal MoSi₂(112)", "note": "SiBr* moves distant atoms of the slab by up to 0.43 Å, so its energy may include a change of the face itself.", "rev-vdW-DF2": 0.21, "r²SCAN+rVV10": 0.28, "RPBE": 0.25}, {"member": "tetragonal WSi₂(112)", "rev-vdW-DF2": 0.18, "r²SCAN+rVV10": 0.23, "optB88-vdW": 0.2, "RPBE": 0.24}]}]}